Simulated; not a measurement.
{"formula": "Mn4SnSe8", "space_group": "R-3m", "property": "band gap", "method": {"name": "HSE06, without phonons or spin–orbit coupling", "program": "dft", "known_error": "In our tests HSE06 left no gap in two magnets that are measured to have one of about 1 eV or more."}, "notes": ["The calculation keeps the crystal's symmetry, so it could miss a gap that needs orbitals or charges to order, or atoms to pair.", "The remaining notes are on the crystal's structure and ground state.", "Without a U, r²SCAN can turn an insulating sulfide or selenide with moments into a metal, as r²SCAN did GaV₄S₈ in our tests, though most such metals had no gap in HSE06 either.", "r²SCAN can give a metal moments that are too large, or that the real one lacks, and can choose the wrong order."], "values": {"band_gap_eV": 0.0}, "structure": {"cell": {"a": 7.35, "c": 20.135}, "sites": [["Mn", "3a", 0, 0, 0], ["Mn", "9e", 0.5, 0, 0], ["Sn", "3b", 0, 0, 0.5], ["Se", "6c", 0, 0, 0.2657], ["Se", "18h", 0.165, 0.835, 0.5958]], "relaxed_in": "r²SCAN", "starting_structure": "a calculated one from the Alexandria database"}, "ground_state": {"method": "r²SCAN", "program": "dft", "energy_above_hull_meV_per_atom": 47, "band_gap_eV": 0.0, "band_gap_with_spin_orbit_eV": 0.0, "magnetic_order": "ferromagnetic"}, "notes_on_the_results": {"notes": ["It isn't counted as a half-metal in HSE06: the minority spin has a gap of 1.36 eV, but the Fermi level lies at or beyond its lower edge."]}, "run_times": {"this_property": ["HSE06 single point with band energies (13 atoms, 4×4×4 k-mesh, bands at 5 k-points, spin-polarised): 3.3 min on 16 vCPUs (Intel Xeon).", "HSE06 single point with band energies (13 atoms, 4×4×4 k-mesh, bands at 5 k-points, spin-polarised): 2.2 min on 32 vCPUs (Intel Xeon).", "PBEsol+U single point, 2 runs (13 atoms, 2×2×2 k-mesh, spin-polarised): 9 to 11 s each on 4 vCPUs (Intel Xeon).", "PBEsol+U search for the lowest filling of the orbitals (13 atoms, 2×2×2 k-mesh, spin-polarised, light settings): 16 s on 4 vCPUs (Intel Xeon).", "Together these used 2.1 vCPU-hours."]}}